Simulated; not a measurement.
{"formula": "FePtSb6", "space_group": "C2/m", "property": "a calculation that gave no result", "of": {"calculation": "a search for hops corrected by DFT", "settings": {"ion": "Sb", "by": "interstitial", "charge": 0, "directions": 3}}, "method": {"name": "a search for hops corrected by DFT, for the crystal as relaxed in r²SCAN+rVV10", "program": "UPET 0.3.1, and the DFT code"}, "notes": ["The remaining notes are on the crystal's structure and ground state.", "Without spin–orbit coupling, a narrow gap in r²SCAN+rVV10 of a compound of Sb, Te, Hg or Tl can be too wide as well as too narrow."], "structure": {"cell": {"a": 13, "b": 9.189, "c": 9.207, "beta": 134.86}, "sites": [["Fe", "4e", 0.25, 0.25, 0], ["Pt", "4f", 0.25, 0.25, 0.5], ["Sb", "4i", 0.151, 0, 0.3014], ["Sb", "4i", 0.1745, 0, 0.0148], ["Sb", "8j", 0.0099, 0.3442, 0.8478], ["Sb", "8j", 0.155, 0.1627, 0.6651]], "relaxed_in": "r²SCAN+rVV10", "starting_structure": "a calculated one from the Alexandria database"}, "ground_state": {"method": "r²SCAN+rVV10", "program": "dft", "energy_above_hull_meV_per_atom": 0, "magnetic_order": "none"}, "notes_on_the_results": {"notes": ["No barrier is given for interstitial Sb in a neutral cell in all three directions, since DFT moves the atoms at the two ends of one hop by over a third of its length in all, so one end may have slid into the other. The search ran in the learned potential PET-OMat, in a supercell of 48 atoms that repeats every 9.2 Å, with the crystal's lattice held. The supercell is neutral, but its interstitial may pass charge to the crystal's bands, and a real one may be charged. As the potential relaxes it in this supercell, without DFT, the interstitial can rest in several forms. Form A is at (0.50, 0.00, 0.50), with 12 Sb at 3.22 to 3.57 Å, 4 Pt at 3.97 to 4.03 Å and 4 Fe at 4.01 Å. Form B, which is 0.01 eV higher, is at (0.45, 0.06, 0.40), with 1 Fe at 2.93 Å and 6 Sb at 2.96 to 3.42 Å. Form C, which is 0.72 eV higher, is spread out, with 4 Sb atoms off their sites in place of 3, whose sites span 3.39 Å. In r²SCAN+rVV10, form A is the lowest, and form B is 0.13 eV higher. Energies are counted from the interstitial's lowest form, and the potential's values, in the same supercell, are in brackets. Those values, all of the potential's other figures below and the lengths of the hops come from structures that the potential relaxed and DFT didn't. The interstitial's hops calculated in r²SCAN+rVV10 are one from form B to form C, in which 5 atoms move, but not in step, by 3.82, 2.76, 1.66, 1.08 and 1.04 Å, with its saddle at 1.21 eV (0.94); one from form B to form C, in which 5 atoms move, but not in step, by 3.37, 2.76, 1.66, 1.08 and 1.04 Å, at 1.21 eV (0.93); one from form A to form C, in which 5 atoms move, but not in step, by 3.46, 2.76, 1.66, 1.08 and 1.04 Å, at 1.21 eV (0.93); one from form A to form C, in which 4 atoms move, but not in step, by 2.37, 2.36, 1.66 and 1.04 Å, at 1.40 eV (1.33); one from form B to form C, in which 4 atoms move, but not in step, by 3.14, 2.37, 1.66 and 1.08 Å, at 1.41 eV (1.33); one from form B to form C, in which 4 atoms move, but not in step, by 2.37, 1.74, 1.66 and 1.08 Å, at 1.41 eV (1.32); one from form B to form C, in which 4 atoms move, but not in step, by 2.37, 2.27, 1.66 and 1.04 Å, at 1.41 eV (1.33). The potential's own energies, on structures that it relaxed and DFT didn't, give 1.32 eV in this supercell. Taken as they stand, DFT's give a path in all three directions at 1.41 eV. That figure fails a check, so it may be far off, and doesn't count as a value. The path also needs 2 other kinds of hop, with lower saddles, which only the potential calculated. Within one search, any second potential only recalculates the energies, with no atom moved, and its figures aren't given here."]}, "run_times": {"this_calculation": ["The learned potential PET-MAD, relaxations and nudged elastic bands for an interstitial's hops, then single points of the smaller cell in PET-OMat (49 atoms, at least 25 paths, minima and saddles relaxed again with 241 atoms): 95 min on 16 vCPUs (Intel Xeon).", "The learned potential PET-OMat, relaxations and nudged elastic bands for an interstitial's hops, then single points of the smaller cell in PET-MAD (49 atoms, at least 21 paths, minima and saddles relaxed again with 241 atoms): 1.9 h on 16 vCPUs (Intel Xeon).", "The learned potential PET-OMat, finite-difference Hessian to precondition DFT's steps, 9 runs (49 atoms): 27 to 41 s each on 4 vCPUs (AMD EPYC), summing to 5.2 min.", "r²SCAN+rVV10 single point, 26 runs (49 atoms, 6 k-points, spin-polarised): 22 to 71 s each on 16 vCPUs, summing to 22 min.", "Together these used 62 vCPU-hours."]}}